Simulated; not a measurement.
{"formula": "Sr2Ti6O13", "space_group": "C2/m", "property": "vacancy", "of": {"defect": "Ti vacancy", "charge": 0}, "method": {"name": "r²SCAN+U (U = 1.4 eV on Ti) supercell, relaxed in a fixed cell", "program": "dft"}, "notes": ["Only the neutral defect was calculated, though in a crystal with a gap a charged one may cost less.", "An element's sites are numbered in the order in which the structure lists them.", "The remaining notes are on the crystal's structure and ground state.", "r²SCAN+U can choose the wrong magnetic order, or give one to a crystal that really has none.", "A U can give moments to a compound with one d electron that really has none, as it does the metal SrVO₃, and VO₂, whose ions really pair."], "structure": {"cell": {"a": 14.824, "b": 3.894, "c": 9.112, "beta": 98.34}, "sites": [["Sr", "4i", 0.4514, 0, 0.2212], ["Ti", "4i", 0.1209, 0, 0.0982], ["Ti", "4i", 0.1644, 0, 0.4436], ["Ti", "4i", 0.2446, 0, 0.7746], ["O", "2a", 0, 0, 0], ["O", "4i", 0.0648, 0, 0.2995], ["O", "4i", 0.1249, 0, 0.6205], ["O", "4i", 0.1656, 0, 0.9152], ["O", "4i", 0.2362, 0, 0.2493], ["O", "4i", 0.3005, 0, 0.5692], ["O", "4i", 0.376, 0, 0.8863]], "relaxed_in": "r²SCAN+U (U = 1.4 eV on Ti)", "starting_structure": "a measured one from the Crystallography Open Database"}, "values": {"formation_energy_with_its_atom_put_in_its_element_eV": null, "element_as": null, "change_of_net_moment_muB": null}, "ground_state": {"method": "r²SCAN+U", "program": "dft", "energy_above_hull_meV_per_atom": 16, "magnetic_order": "antiferromagnetic"}, "notes_on_the_results": {"notes": ["Its energy isn't settled. It changes the moments of atoms over 5.4 Å away by up to 0.5 μB, so the supercell has left the crystal's magnetic state. It changes how the orbitals are filled over 5.4 Å away, so the supercell has left the crystal's state. In a supercell of 126 atoms that repeats every 12.0 Å, the calculation gave 2.55 eV for the vacancy on Ti3, against Ti's fitted energy. The cell's net moment changed by 2.00 μB. A lone vacancy's energy in this crystal may be very different, so nothing here counts as a value. A learned potential (PET-OMat) gave DFT its first guess. Six further starting structures for DFT, on one of the sites, had a new bond or two between the vacancy's anions. Those gave no clearly lower form."]}, "run_times": {"this_property": ["The learned potential PET-OMat, relaxations of a supercell with a vacancy (125 atoms, 3 defect positions): 1.9 min on 16 vCPUs (AMD EPYC).", "r²SCAN+U relaxation in a fixed cell, 9 runs (8 k-points, spin-polarised): from 6.4 min (125 atoms, 11 steps) to 14 min (125 atoms, 12 steps) on 16 vCPUs (AMD EPYC), summing to 86 min.", "r²SCAN+U single point, 7 runs (spin-polarised): from 21 s (42 atoms, 24 k-points) to 9.5 min (125 atoms, 36 k-points) on 16 vCPUs (AMD EPYC), summing to 40 min.", "Together these used 34 vCPU-hours.", "Its runs, timed or not, include those on the perfect crystal, but not any shared ones behind its element's energy."]}}